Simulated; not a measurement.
{"material": "amorphous SiO₂/largely crystalline HfO₂ with an oxide layer of 50% Mg and 50% Zr", "family": "dipole layers between amorphous silica and largely crystalline hafnia", "design": {"dopant": "Zr", "codopant": "Mg", "share": 50}, "added_cations_1e14_per_cm2": {"Mg": 3.63, "Zr": 3.63}, "method": "Learned potentials made this structure. NEP89 quenched the two films, and PET-MAD relaxed them, and then, with every mass set to 25 u, melted the middle of the stack at 5000 K, held it at 3200 K for 4.5 ps, cooled it to 1400 K in 9 ps and then to 100 K, and relaxed it. r²SCAN at 500 eV (PAW, Γ point, dipole correction) then relaxed it for up to 12 steps, towards 0.12 eV/Å. Atoms tagged 0 stayed where the potentials put them, and those tagged 2 moved as one body. The undoped stacks' and crystalline oxides' values were calculated beforehand in the DFT code, with the same PAW files. A threshold shift is the vacuum step of a blank, which is the same stack with a layer of HfO₂, less this stack's.", "check_against_measurements": "This method missed its check: for six elements, differences between mean shifts were 0.32 V off, where 0.25 was allowed and predicting no change gives 0.44. That supports a large change's direction, and not its size. The other quantities are unchecked. No measured shift was compared for Zr.", "limits": "There is no silicon channel, gate metal or fixed charge, and the layer was put at the interface by hand. The potentials have no explicit long-range electrostatics. PET-MAD's energies favour large dipoles more than r²SCAN's do, so it probably exaggerates differences between layers. The slab's free faces can set its gap. The melt's height is fixed by an assumed volume for each oxide, which the added thickness mostly repeats.", "note": "This is one small glass. Its step scatters from glass to glass by 0.6 to 1.2 V, depending on the layer, so only the mean of many is a prediction. A state's shares are as the DFT code divides it among the atoms, and another division would give other shares.", "zero_of_the_shifts": "The blank only adds HfO₂ to HfO₂, which should shift nothing, yet its vacuum step lies 0.26 ± 0.05 V from that of the stack with no layer, for an unknown cause. So the zero of these shifts is unsure by about that much, and those from the blank were mostly more negative than the measured ones. This layer's mean shift is negative from the blank and positive from the stack with no layer, so the calculation doesn't show which way it moves a threshold.", "threshold_shift_of_all_cells_V": {"mean": -0.186, "standard_error": 0.068, "cells": 127, "mean_from_the_stack_with_no_layer": 0.075}, "r2SCAN": {"vacuum_step_hafnia_less_silica_eV": -1.425, "slab_gap_eV": 3.959, "highest_filled_state_shares": {"O": 0.95, "Si": 0.04, "Hf": 0.0, "Mg": 0.01, "Zr": 0.0}, "lowest_empty_state_shares": {"O": 0.39, "Si": 0.0, "Hf": 0.56, "Mg": 0.0, "Zr": 0.05}, "threshold_shift_V": 0.457, "largest_force_left_eV_per_angstrom": 0.047, "dopants": {"Mg": {"effective_coordination_number": 4.05, "oxygen_bond_angstrom": 1.999, "share_of_its_oxygens_on_Si": 0.46, "share_of_its_oxygens_on_Hf": 0.62}, "Zr": {"effective_coordination_number": 5.63, "oxygen_bond_angstrom": 2.078, "share_of_its_oxygens_on_Si": 0.32, "share_of_its_oxygens_on_Hf": 0.68}}, "Si_O_Si_bridges": 42, "oxygens_on_one_Si": 12, "O_O_bonds": 0}, "structure_from_the_learned_potentials": {"cell_angstrom": [10.5, 10.5, 29.0], "elements": "O O O Si O O Si O O Si Si Si O O Si Si O Si O Si O Si Si Si O O Si O Si O O O Si Si O O Si O O Si O O Si O O O O O O O O O O Si O Si Si O O Si O O O O O O O O Si O O O O Hf Hf O O O O O O O O Hf Hf O O Hf O O O Hf O O O O Hf Hf O O O O Hf O Hf O O O Hf O Hf Hf O O O O O Hf Hf Hf O O O Hf Hf O O Hf O Hf O O O Hf O Hf O O O O Hf O Hf O Mg Mg O O Zr O Mg O O O Zr O O O Zr Zr O O Mg O", "tags": "01101111001111000100001000001101110101111011110100001100111001111000101021211221222121121211111111222211122221221211122112212211122222112112221111111111111111111111", "positions_angstrom": [[9.99, 1.163, 5.634], [6.778, 0.712, 11.332], [4.391, 0.829, 15.597], [6.334, 0.602, 7.424], [10.428, 8.579, 9.566], [6.897, 7.072, 12.448], [9.185, 3.361, 11.381], [0.91, 9.254, 11.936], [8.33, 4.993, 8.126], [7.31, 4.896, 9.391], [10.372, 1.551, 9.487], [4.082, 8.797, 9.997], [7.838, 8.901, 10.676], [10.394, 2.857, 10.451], [10.016, 8.405, 8.015], [2.273, 7.023, 7.244], [2.165, 5.665, 6.346], [7.863, 7.38, 11.223], [5.89, 4.426, 8.71], [10.462, 2.546, 6.423], [2.137, 4.033, 8.415], [7.879, 7.685, 6.201], [1.106, 5.983, 14.693], [8.198, 4.75, 6.51], [9.816, 9.944, 7.514], [5.176, 10.099, 6.872], [4.969, 8.501, 7.094], [7.59, 0.715, 6.405], [4.195, 3.797, 11.85], [7.092, 6.359, 10.085], [8.616, 7.689, 7.638], [3.555, 4.683, 10.589], [0.074, 5.899, 11.794], [1.106, 9.451, 10.328], [2.608, 6.528, 8.769], [7.913, 3.878, 10.482], [9.007, 10.452, 6.189], [0.874, 6.454, 13.117], [3.04, 3.561, 12.968], [7.676, 10.455, 10.226], [4.696, 2.335, 11.356], [3.49, 7.952, 6.649], [5.462, 0.146, 14.544], [9.413, 6.952, 11.405], [9.028, 0.781, 9.976], [4.502, 3.503, 15.284], [8.546, 9.016, 5.437], [9.781, 4.581, 12.265], [6.987, 0.029, 8.789], [0.841, 7.789, 7.293], [8.214, 6.169, 5.667], [1.482, 3.083, 6.062], [2.5, 8.988, 9.658], [3.076, 3.706, 14.581], [6.249, 7.796, 6.356], [5.566, 3.624, 7.311], [2.328, 5.162, 9.606], [2.547, 9.48, 14.543], [1.042, 0.523, 9.867], [2.477, 4.132, 6.83], [10.492, 2.224, 8.006], [8.698, 2.31, 12.475], [4.248, 7.786, 11.179], [4.529, 10.334, 10.406], [5.337, 4.778, 12.439], [5.664, 2.043, 7.624], [4.088, 3.887, 6.683], [4.992, 8.235, 8.683], [5.167, 0.779, 11.539], [6.736, 4.058, 6.263], [1.063, 5.534, 10.57], [9.41, 3.754, 6.08], [3.539, 0.428, 21.549], [9.436, 4.3, 19.522], [2.126, 5.685, 22.034], [1.985, 1.958, 19.941], [1.122, 9.769, 16.975], [8.747, 2.186, 23.514], [8.749, 9.182, 23.515], [2.322, 5.72, 19.999], [1.011, 0.435, 21.749], [6.262, 3.936, 21.749], [0.689, 9.186, 23.561], [7.411, 5.387, 16.517], [10.043, 0.434, 23.141], [7.363, 4.23, 14.78], [6.729, 1.155, 14.666], [2.127, 9.185, 22.034], [5.829, 0.826, 18.283], [8.748, 5.686, 23.516], [6.248, 3.718, 17.498], [6.074, 3.988, 19.469], [7.484, 2.399, 19.897], [7.648, 9.19, 19.93], [7.564, 5.389, 19.868], [4.842, 0.273, 13.046], [1.109, 0.29, 18.871], [9.793, 0.233, 16.412], [8.79, 7.429, 21.557], [3.497, 9.183, 23.507], [8.791, 0.43, 21.558], [0.688, 2.186, 23.562], [7.7, 0.451, 19.011], [8.005, 10.053, 17.159], [3.772, 7.217, 19.422], [6.263, 0.437, 21.749], [3.537, 3.932, 21.551], [1.009, 3.935, 21.746], [4.79, 7.435, 23.136], [9.314, 9.167, 15.087], [7.379, 9.186, 22.042], [2.125, 2.186, 22.034], [2.36, 9.455, 19.825], [5.936, 2.185, 23.562], [5.657, 6.099, 15.962], [9.248, 2.137, 15.85], [3.27, 3.903, 17.475], [4.79, 0.434, 23.134], [10.043, 3.934, 23.14], [7.616, 8.42, 15.846], [4.51, 2.658, 19.366], [1.012, 7.434, 21.748], [6.264, 7.436, 21.751], [2.705, 3.847, 19.365], [4.79, 3.935, 23.135], [5.937, 5.685, 23.563], [0.731, 3.811, 18.615], [0.771, 9.055, 13.94], [7.996, 6.662, 15.046], [7.377, 2.186, 22.041], [3.495, 2.183, 23.504], [3.497, 5.686, 23.506], [0.69, 5.684, 23.561], [10.042, 7.434, 23.14], [8.938, 4.251, 17.558], [8.892, 7.606, 19.339], [3.539, 7.431, 21.549], [4.844, 5.547, 19.288], [1.989, 2.704, 15.238], [8.788, 3.933, 21.558], [7.378, 5.686, 22.043], [5.937, 9.187, 23.562], [4.202, 0.203, 19.473], [3.15, 0.742, 17.844], [5.358, 6.348, 11.294], [1.209, 7.875, 17.382], [4.88, 8.895, 19.382], [9.647, 0.84, 18.644], [2.298, 0.571, 15.741], [10.1, 6.045, 19.615], [3.886, 5.66, 16.568], [0.13, 4.86, 15.273], [7.926, 7.195, 17.577], [5.992, 9.194, 14.982], [8.037, 2.509, 14.304], [0.956, 7.404, 15.422], [0.894, 1.56, 17.116], [2.946, 7.066, 17.646], [4.707, 2.392, 17.1], [0.218, 3.409, 16.675], [10.403, 8.667, 18.791], [2.629, 5.316, 14.907], [6.448, 5.814, 13.911], [0.482, 0.417, 14.648]]}, "structure_after_r2SCAN": {"cell_angstrom": [10.5, 10.5, 29.0], "elements": "O O O Si O O Si O O Si Si Si O O Si Si O Si O Si O Si Si Si O O Si O Si O O O Si Si O O Si O O Si O O Si O O O O O O O O O O Si O Si Si O O Si O O O O O O O O Si O O O O Hf Hf O O O O O O O O Hf Hf O O Hf O O O Hf O O O O Hf Hf O O O O Hf O Hf O O O Hf O Hf Hf O O O O O Hf Hf Hf O O O Hf Hf O O Hf O Hf O O O Hf O Hf O O O O Hf O Hf O Mg Mg O O Zr O Mg O O O Zr O O O Zr Zr O O Mg O", "tags": "01101111001111000100001000001101110101111011110100001100111001111000101021211221222121121211111111222211122221221211122112212211122222112112221111111111111111111111", "positions_angstrom": [[9.99, 1.163, 5.634], [6.778, 0.731, 11.306], [4.385, 0.791, 15.474], [6.334, 0.602, 7.424], [10.427, 8.58, 9.559], [6.844, 7.113, 12.394], [9.213, 3.357, 11.347], [0.951, 9.241, 11.87], [8.33, 4.993, 8.126], [7.31, 4.896, 9.391], [10.389, 1.553, 9.479], [4.075, 8.831, 9.966], [7.848, 8.919, 10.66], [10.433, 2.868, 10.428], [10.016, 8.405, 8.015], [2.273, 7.023, 7.244], [2.165, 5.665, 6.346], [7.834, 7.395, 11.188], [5.89, 4.426, 8.71], [10.462, 2.546, 6.423], [2.137, 4.033, 8.415], [7.879, 7.685, 6.201], [1.101, 5.963, 14.592], [8.198, 4.75, 6.51], [9.816, 9.944, 7.514], [5.176, 10.099, 6.872], [4.969, 8.501, 7.094], [7.59, 0.715, 6.405], [4.199, 3.812, 11.763], [7.077, 6.367, 10.054], [8.616, 7.689, 7.638], [3.556, 4.73, 10.54], [0.044, 5.903, 11.741], [1.125, 9.455, 10.276], [2.608, 6.528, 8.769], [7.927, 3.88, 10.472], [9.007, 10.452, 6.189], [0.873, 6.479, 13.033], [3.015, 3.549, 12.84], [7.689, 10.469, 10.214], [4.719, 2.37, 11.244], [3.49, 7.952, 6.649], [5.442, 0.128, 14.408], [9.375, 6.943, 11.365], [9.044, 0.788, 9.964], [4.509, 3.464, 15.105], [8.546, 9.016, 5.437], [9.786, 4.577, 12.242], [6.987, 0.029, 8.789], [0.841, 7.789, 7.293], [8.214, 6.169, 5.667], [1.482, 3.083, 6.062], [2.506, 9.001, 9.574], [3.065, 3.683, 14.451], [6.249, 7.796, 6.356], [5.566, 3.624, 7.311], [2.306, 5.168, 9.585], [2.558, 9.406, 14.472], [1.066, 0.53, 9.835], [2.477, 4.132, 6.83], [10.492, 2.224, 8.006], [8.75, 2.258, 12.4], [4.216, 7.858, 11.183], [4.527, 10.38, 10.302], [5.334, 4.793, 12.355], [5.664, 2.043, 7.624], [4.088, 3.887, 6.683], [4.992, 8.235, 8.683], [5.161, 0.811, 11.446], [6.736, 4.058, 6.263], [1.022, 5.532, 10.515], [9.41, 3.754, 6.08], [3.538, 0.421, 21.362], [9.454, 4.29, 19.341], [2.126, 5.678, 21.847], [1.996, 1.953, 19.76], [1.108, 9.737, 16.855], [8.747, 2.18, 23.326], [8.749, 9.175, 23.328], [2.328, 5.719, 19.808], [1.011, 0.429, 21.561], [6.262, 3.93, 21.562], [0.689, 9.179, 23.373], [7.436, 5.377, 16.366], [10.043, 0.428, 22.954], [7.372, 4.217, 14.642], [6.697, 1.152, 14.53], [2.127, 9.178, 21.847], [5.822, 0.824, 18.112], [8.748, 5.68, 23.329], [6.259, 3.698, 17.326], [6.084, 3.972, 19.291], [7.489, 2.387, 19.712], [7.637, 9.179, 19.75], [7.567, 5.386, 19.685], [4.783, 0.294, 12.933], [1.098, 0.29, 18.726], [9.797, 0.194, 16.263], [8.79, 7.423, 21.369], [3.497, 9.176, 23.32], [8.791, 0.424, 21.37], [0.688, 2.179, 23.374], [7.691, 0.427, 18.824], [7.983, 10.037, 16.986], [3.799, 7.214, 19.249], [6.263, 0.431, 21.561], [3.537, 3.925, 21.364], [1.009, 3.928, 21.559], [4.79, 7.428, 22.948], [9.319, 9.127, 14.939], [7.378, 9.179, 21.854], [2.125, 2.179, 21.846], [2.354, 9.44, 19.652], [5.936, 2.178, 23.375], [5.674, 6.087, 15.813], [9.245, 2.099, 15.718], [3.281, 3.915, 17.292], [4.79, 0.427, 22.947], [10.043, 3.928, 22.953], [7.614, 8.394, 15.679], [4.512, 2.656, 19.178], [1.012, 7.428, 21.56], [6.264, 7.43, 21.563], [2.714, 3.851, 19.173], [4.79, 3.928, 22.948], [5.937, 5.678, 23.376], [0.741, 3.798, 18.439], [0.784, 8.996, 13.85], [8.027, 6.639, 14.892], [7.377, 2.179, 21.853], [3.495, 2.176, 23.317], [3.497, 5.68, 23.318], [0.69, 5.677, 23.373], [10.042, 7.427, 22.953], [8.948, 4.229, 17.394], [8.866, 7.582, 19.175], [3.539, 7.424, 21.362], [4.854, 5.536, 19.108], [1.985, 2.676, 15.103], [8.788, 3.927, 21.37], [7.378, 5.679, 21.855], [5.937, 9.18, 23.375], [4.197, 0.201, 19.293], [3.147, 0.726, 17.68], [5.305, 6.395, 11.239], [1.195, 7.852, 17.292], [4.888, 8.898, 19.218], [9.638, 0.82, 18.475], [2.303, 0.522, 15.615], [10.106, 6.035, 19.418], [3.895, 5.692, 16.409], [0.126, 4.817, 15.114], [7.919, 7.184, 17.406], [5.988, 9.174, 14.813], [8.025, 2.49, 14.192], [0.937, 7.357, 15.357], [0.896, 1.531, 16.969], [2.967, 7.084, 17.487], [4.719, 2.388, 16.922], [0.228, 3.363, 16.508], [10.363, 8.66, 18.663], [2.626, 5.295, 14.78], [6.428, 5.799, 13.807], [0.501, 0.372, 14.524]]}, "run_times": ["melt and quench of 2 cells with the learned potential PET-MAD, 64 runs (164 atoms): 2,145 to 4,724 s each on 4 vCPUs (AMD EPYC, Intel Xeon).", "r²SCAN relaxation, 127 runs (164 atoms): 98 to 1,416 s each on 16 vCPUs (AMD EPYC, Intel Xeon).", "HSE06 single point, 4 runs (164 atoms): 370 to 740 s each on 16 vCPUs (AMD EPYC, Intel Xeon)."]}